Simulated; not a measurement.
{"series": "exchange with a surface group, as the face changes (reaction: Ga(C₂H₅)₃(g) + H* → Ga(C₂H₅)₂* + C₂H₆(g); crystal: InN; cover of the other sites: H)", "what_changes": "the face", "about": "These values are gathered from the members' own records, and the series may have further members that aren't given here. A pair of members is compared in the methods that have both. The methods disagree on it if two put it in opposite orders, each by more than any stated margin, and it's otherwise too close to tell if one is within that margin. Signs are counted likewise. A percentage is null where the mean size is within the margin. Agreement between methods doesn't show that they're right.", "quantities": [{"quantity": "the barrier from the lowest earlier minimum on the surface to the saddle, in eV", "methods_and_checks": ["Plane-wave PAW DFT on slabs in the DFT code, with no zero-point terms. A learned potential proposed the structures, r²SCAN+rVV10 converged them, and any other method is a single point on those. This sort of step hasn't been checked against measurements. Where 17 of our saddles' energies from the gas were set against experiments, mostly for small molecules on silicon and metals, r²SCAN+rVV10 was off by 0.38 eV on average (70% of their mean size), and too low in 16. On the same structures the error was 0.30 eV (55%) in rev-vdW-DF2, 0.28 eV (51%) in RPBE. RPBE has no dispersion term, so can put a state that dispersion binds, as it does a large adsorbed molecule, far too high. The methods' agreement is therefore also counted without it."], "members": [{"member": "(000-1), at a surface N atom, with one top atom in four uncovered", "r²SCAN+rVV10": 1.42, "HSE06-D3(BJ)": 1.53, "rev-vdW-DF2": 1.29, "RPBE": 1.29, "ωB97M-V": 1.69}, {"member": "(0001), at a surface In atom, with one top atom in four uncovered", "r²SCAN+rVV10": 1.13, "HSE06-D3(BJ)": 1.22, "rev-vdW-DF2": 1.05, "RPBE": 1.18}, {"member": "(0001)-2×2 with N adatoms, at a surface N adatom", "note": "Only a later part of the step has a saddle."}], "agreement": {"margin": 0.03, "all methods but RPBE": {"on_each_member's_sign": {"agree": 2, "disagree": 0}, "on_each_pair's_order": {"agree": 1, "disagree": 0}}, "all methods": {"on_each_member's_sign": {"agree": 2, "disagree": 0}, "on_each_pair's_order": {"agree": 1, "disagree": 0}}, "HSE06-D3(BJ) against r²SCAN+rVV10": {"on_each_member's_sign": {"agree": 2, "disagree": 0}, "on_each_pair's_order": {"agree": 1, "disagree": 0}, "mean_difference": 0.1, "mean_absolute_difference_as_percent_of_the_mean_size": 7.8, "mean_absolute_difference_in_changes_between_members_as_percent_of_their_mean_size": 6.9}, "rev-vdW-DF2 against r²SCAN+rVV10": {"on_each_member's_sign": {"agree": 2, "disagree": 0}, "on_each_pair's_order": {"agree": 1, "disagree": 0}, "mean_difference": -0.105, "mean_absolute_difference_as_percent_of_the_mean_size": 8.2, "mean_absolute_difference_in_changes_between_members_as_percent_of_their_mean_size": 17.2}, "RPBE against r²SCAN+rVV10": {"on_each_member's_sign": {"agree": 2, "disagree": 0}, "on_each_pair's_order": {"agree": 1, "disagree": 0}, "mean_difference": -0.04, "mean_absolute_difference_as_percent_of_the_mean_size": 7.1, "mean_absolute_difference_in_changes_between_members_as_percent_of_their_mean_size": 62.1}}}, {"quantity": "the largest rise on the whole way from the reactants to the products, any desorption included, in eV", "methods_and_checks": ["Plane-wave PAW DFT on slabs in the DFT code, with no zero-point terms. A learned potential proposed the structures, r²SCAN+rVV10 converged them, and any other method is a single point on those. This sort of step hasn't been checked against measurements. Where 17 of our saddles' energies from the gas were set against experiments, mostly for small molecules on silicon and metals, r²SCAN+rVV10 was off by 0.38 eV on average (70% of their mean size), and too low in 16. On the same structures the error was 0.30 eV (55%) in rev-vdW-DF2, 0.28 eV (51%) in RPBE. RPBE has no dispersion term, so can put a state that dispersion binds, as it does a large adsorbed molecule, far too high. The methods' agreement is therefore also counted without it."], "members": [{"member": "(000-1), at a surface N atom, with one top atom in four uncovered", "r²SCAN+rVV10": 1.42, "HSE06-D3(BJ)": 1.53, "rev-vdW-DF2": 1.29, "RPBE": 1.29, "ωB97M-V": 1.69}, {"member": "(0001), at a surface In atom, with one top atom in four uncovered", "r²SCAN+rVV10": 1.13, "HSE06-D3(BJ)": 1.22, "rev-vdW-DF2": 1.05, "RPBE": 1.24}, {"member": "(0001)-2×2 with N adatoms, at a surface N adatom", "note": "Only a later part of the step has a saddle."}], "agreement": {"margin": 0.03, "all methods but RPBE": {"on_each_member's_sign": {"agree": 2, "disagree": 0}, "on_each_pair's_order": {"agree": 1, "disagree": 0}}, "all methods": {"on_each_member's_sign": {"agree": 2, "disagree": 0}, "on_each_pair's_order": {"agree": 1, "disagree": 0}}, "HSE06-D3(BJ) against r²SCAN+rVV10": {"on_each_member's_sign": {"agree": 2, "disagree": 0}, "on_each_pair's_order": {"agree": 1, "disagree": 0}, "mean_difference": 0.1, "mean_absolute_difference_as_percent_of_the_mean_size": 7.8, "mean_absolute_difference_in_changes_between_members_as_percent_of_their_mean_size": 6.9}, "rev-vdW-DF2 against r²SCAN+rVV10": {"on_each_member's_sign": {"agree": 2, "disagree": 0}, "on_each_pair's_order": {"agree": 1, "disagree": 0}, "mean_difference": -0.105, "mean_absolute_difference_as_percent_of_the_mean_size": 8.2, "mean_absolute_difference_in_changes_between_members_as_percent_of_their_mean_size": 17.2}, "RPBE against r²SCAN+rVV10": {"on_each_member's_sign": {"agree": 2, "disagree": 0}, "on_each_pair's_order": {"agree": 1, "disagree": 0}, "mean_difference": -0.01, "mean_absolute_difference_as_percent_of_the_mean_size": 9.4, "mean_absolute_difference_in_changes_between_members_as_percent_of_their_mean_size": 82.8}}}, {"quantity": "the saddle's energy from the gas, in eV", "methods_and_checks": ["Plane-wave PAW DFT on slabs in the DFT code, with no zero-point terms. A learned potential proposed the structures, r²SCAN+rVV10 converged them, and any other method is a single point on those. This sort of step hasn't been checked against measurements. Where 17 of our saddles' energies from the gas were set against experiments, mostly for small molecules on silicon and metals, r²SCAN+rVV10 was off by 0.38 eV on average (70% of their mean size), and too low in 16. On the same structures the error was 0.30 eV (55%) in rev-vdW-DF2, 0.28 eV (51%) in RPBE. RPBE has no dispersion term, so can put a state that dispersion binds, as it does a large adsorbed molecule, far too high. The methods' agreement is therefore also counted without it."], "members": [{"member": "(000-1), at a surface N atom, with one top atom in four uncovered", "r²SCAN+rVV10": -0.57, "HSE06-D3(BJ)": -0.65, "rev-vdW-DF2": -0.35, "RPBE": 1.05, "ωB97M-V": -0.41}, {"member": "(0001), at a surface In atom, with one top atom in four uncovered", "r²SCAN+rVV10": -0.17, "HSE06-D3(BJ)": -0.23, "rev-vdW-DF2": -0.02, "RPBE": 1.24}, {"member": "(0001)-2×2 with N adatoms, at a surface N adatom", "note": "Only a later part of the step has a saddle."}], "agreement": {"margin": 0.03, "all methods but RPBE": {"on_each_member's_sign": {"agree": 1, "disagree": 0, "too_close_to_tell": 1}, "on_each_pair's_order": {"agree": 1, "disagree": 0}}, "all methods": {"on_each_member's_sign": {"agree": 0, "disagree": 2}, "on_each_pair's_order": {"agree": 1, "disagree": 0}}, "HSE06-D3(BJ) against r²SCAN+rVV10": {"on_each_member's_sign": {"agree": 2, "disagree": 0}, "on_each_pair's_order": {"agree": 1, "disagree": 0}, "mean_difference": -0.07, "mean_absolute_difference_as_percent_of_the_mean_size": 18.9, "mean_absolute_difference_in_changes_between_members_as_percent_of_their_mean_size": 5.0}, "rev-vdW-DF2 against r²SCAN+rVV10": {"on_each_member's_sign": {"agree": 1, "disagree": 0, "too_close_to_tell": 1}, "on_each_pair's_order": {"agree": 1, "disagree": 0}, "mean_difference": 0.185, "mean_absolute_difference_as_percent_of_the_mean_size": 50.0, "mean_absolute_difference_in_changes_between_members_as_percent_of_their_mean_size": 17.5}, "RPBE against r²SCAN+rVV10": {"on_each_member's_sign": {"agree": 0, "disagree": 2}, "on_each_pair's_order": {"agree": 1, "disagree": 0}, "mean_difference": 1.52, "mean_absolute_difference_as_percent_of_the_mean_size": 409.5, "mean_absolute_difference_in_changes_between_members_as_percent_of_their_mean_size": 52.5}}}, {"quantity": "the adsorption energy, in eV", "methods_and_checks": ["Plane-wave PAW DFT on slabs in the DFT code, with no zero-point terms. A learned potential proposed the structures, r²SCAN+rVV10 converged them, and any other method is a single point on those. This sort of step hasn't been checked against measurements. Where 17 of our saddles' energies from the gas were set against experiments, mostly for small molecules on silicon and metals, r²SCAN+rVV10 was off by 0.38 eV on average (70% of their mean size), and too low in 16. On the same structures the error was 0.30 eV (55%) in rev-vdW-DF2, 0.28 eV (51%) in RPBE. RPBE has no dispersion term, so can put a state that dispersion binds, as it does a large adsorbed molecule, far too high. The methods' agreement is therefore also counted without it."], "members": [{"member": "(000-1), at a surface N atom, with one top atom in four uncovered", "r²SCAN+rVV10": -1.99, "HSE06-D3(BJ)": -2.18, "rev-vdW-DF2": -1.64, "RPBE": -0.24, "ωB97M-V": -2.1}, {"member": "(0001), at a surface In atom, with one top atom in four uncovered", "r²SCAN+rVV10": -1.29, "HSE06-D3(BJ)": -1.44, "rev-vdW-DF2": -1.08, "RPBE": 0.06}, {"member": "(0001)-2×2 with N adatoms, at a surface N adatom", "note": "Its own record lists a doubt. In its adsorbed state a bond of the surface's own has already changed. Its path starts with one bond already parted, for which no saddle was located. Its barrier is out of a deeper well, in which a ligand has passed to the surface.", "r²SCAN+rVV10": -1.65, "HSE06-D3(BJ)": -1.84, "rev-vdW-DF2": -1.26, "RPBE": 0.09}], "agreement": {"margin": 0.03, "all methods but RPBE": {"on_each_member's_sign": {"agree": 3, "disagree": 0}, "on_each_pair's_order": {"agree": 3, "disagree": 0}}, "all methods": {"on_each_member's_sign": {"agree": 1, "disagree": 2}, "on_each_pair's_order": {"agree": 2, "disagree": 0, "too_close_to_tell": 1}}, "HSE06-D3(BJ) against r²SCAN+rVV10": {"on_each_member's_sign": {"agree": 3, "disagree": 0}, "on_each_pair's_order": {"agree": 3, "disagree": 0}, "mean_difference": -0.177, "mean_absolute_difference_as_percent_of_the_mean_size": 10.8, "mean_absolute_difference_in_changes_between_members_as_percent_of_their_mean_size": 5.7}, "rev-vdW-DF2 against r²SCAN+rVV10": {"on_each_member's_sign": {"agree": 3, "disagree": 0}, "on_each_pair's_order": {"agree": 3, "disagree": 0}, "mean_difference": 0.317, "mean_absolute_difference_as_percent_of_the_mean_size": 19.3, "mean_absolute_difference_in_changes_between_members_as_percent_of_their_mean_size": 25.7}, "RPBE against r²SCAN+rVV10": {"on_each_member's_sign": {"agree": 1, "disagree": 2}, "on_each_pair's_order": {"agree": 2, "disagree": 0, "too_close_to_tell": 1}, "mean_difference": 1.61, "mean_absolute_difference_as_percent_of_the_mean_size": 98.2, "mean_absolute_difference_in_changes_between_members_as_percent_of_their_mean_size": 57.1}}}, {"quantity": "the reaction energy, in eV", "methods_and_checks": ["Plane-wave PAW DFT on slabs in the DFT code, with no zero-point terms. A learned potential proposed the structures, r²SCAN+rVV10 converged them, and any other method is a single point on those. This sort of step hasn't been checked against measurements. Where 17 of our saddles' energies from the gas were set against experiments, mostly for small molecules on silicon and metals, r²SCAN+rVV10 was off by 0.38 eV on average (70% of their mean size), and too low in 16. On the same structures the error was 0.30 eV (55%) in rev-vdW-DF2, 0.28 eV (51%) in RPBE. RPBE has no dispersion term, so can put a state that dispersion binds, as it does a large adsorbed molecule, far too high. The methods' agreement is therefore also counted without it."], "members": [{"member": "(000-1), at a surface N atom, with one top atom in four uncovered", "r²SCAN+rVV10": -1.16, "HSE06-D3(BJ)": -1.25, "rev-vdW-DF2": -1.03, "RPBE": -0.35, "ωB97M-V": -1.14}, {"member": "(0001), at a surface In atom, with one top atom in four uncovered", "r²SCAN+rVV10": -1.88, "HSE06-D3(BJ)": -1.99, "rev-vdW-DF2": -1.73, "RPBE": -1.08}, {"member": "(0001)-2×2 with N adatoms, at a surface N adatom", "note": "Its own record lists a doubt. Its barrier is out of a deeper well, in which a ligand has passed to the surface.", "r²SCAN+rVV10": -1.27, "HSE06-D3(BJ)": -1.36, "rev-vdW-DF2": -1.11, "RPBE": -0.46}], "agreement": {"margin": 0.03, "all methods but RPBE": {"on_each_member's_sign": {"agree": 3, "disagree": 0}, "on_each_pair's_order": {"agree": 3, "disagree": 0}}, "all methods": {"on_each_member's_sign": {"agree": 3, "disagree": 0}, "on_each_pair's_order": {"agree": 3, "disagree": 0}}, "HSE06-D3(BJ) against r²SCAN+rVV10": {"on_each_member's_sign": {"agree": 3, "disagree": 0}, "on_each_pair's_order": {"agree": 3, "disagree": 0}, "mean_difference": -0.0967, "mean_absolute_difference_as_percent_of_the_mean_size": 6.7, "mean_absolute_difference_in_changes_between_members_as_percent_of_their_mean_size": 2.8}, "rev-vdW-DF2 against r²SCAN+rVV10": {"on_each_member's_sign": {"agree": 3, "disagree": 0}, "on_each_pair's_order": {"agree": 3, "disagree": 0}, "mean_difference": 0.147, "mean_absolute_difference_as_percent_of_the_mean_size": 10.2, "mean_absolute_difference_in_changes_between_members_as_percent_of_their_mean_size": 4.2}, "RPBE against r²SCAN+rVV10": {"on_each_member's_sign": {"agree": 3, "disagree": 0}, "on_each_pair's_order": {"agree": 3, "disagree": 0}, "mean_difference": 0.807, "mean_absolute_difference_as_percent_of_the_mean_size": 56.1, "mean_absolute_difference_in_changes_between_members_as_percent_of_their_mean_size": 1.4}}}]}